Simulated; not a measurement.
{"film": "amorphous In–Ga–Zn oxide (In:Ga:Zn = 1:1:4)", "defect": "one added H", "method": "Plane-wave PAW DFT in VASP 6.6.1, with the potentials In_d, Ga_d_GW, Zn, O and H, at 450 eV, in a periodic amorphous cell of about 72 metal atoms, made self-consistent at the one k-point (¼, ¼, ¼). Each run begins with a rough one in PBEsol, which in a charged cell gives a BRMIX warning, as it starts from neutral atoms. Every run is a single point at a structure that r²SCAN relaxed in our DFT code, in a cell that a learned potential had quenched. A defect's structure is a minimum from a search about one site. It needn't be the lowest there, nor its charge the stable one. The cell has one defect for about 100 O, and a uniform background cancels any charge. Its O are matched to the perfect film's by the least movement, which also names any vacant site, and a distance from the defect is from the nearest of that site and its H. r²SCAN and LAK are meta-GGAs, and HSE06 is a screened hybrid. A shift is a core electron's binding energy, as XPS sees it, less its element's mean in the perfect cell. An initial-state shift has no hole, and is that of the depth of r²SCAN's 1s level, for the metals too. A shift with the hole comes from the cost in total energy of taking an electron from one atom's O 1s, In 3d, Ga 2p or Zn 2p shell and out of the cell, while the valence electrons relax, without spin, and the atoms and the other core electrons are held. That cost less the 1s level's depth is set against its mean over eight O, or two atoms of that metal, drawn at random from the perfect cell, and the difference is added to the initial-state shift. A defect's cell is aligned with the perfect one on the levels of the half of the atoms that lie furthest from the defect. The atoms described are any hydroxyl's O, the nearest metal to any H on metal and, where electrons are trapped, the nearby metal or pair of metals whose spheres gain most s electrons in r²SCAN. Beside an H, those must also match the metals that hold the electrons in our DFT code. If that leaves no O or no metal, the most changed one is added, which is that within 4 Å whose 1s level the defect moves most, up or down. In, Ga and Zn count as bonded to O within 2.65, 2.35 and 2.5 Å, and to H within 2.45, 2.2 and 2.25, and H to O within 1.3.", "film's_making": "The film is modelled by 6 cubic, periodic and stoichiometric cells of 156 atoms, with no surface and no hydrogen of their own. A learned potential cooled each from a melt, at 10 K/ps from 1,900 to 700 K, at no pressure. 2 more of this film's cells were dropped for beginning to crystallise. r²SCAN relaxed the cells to zero pressure, though a cube keeps a shear stress of about 1 GPa, and aged them: it put a vacancy (neutral, and +2) or a proton at each O, or a hydride beside each metal atom, relaxed, undid that and relaxed again, and kept any form that was over 0.04 eV lower with no O–O or metal–metal bond. A wider search can still find lower ones. A sputtered or ALD film isn't made so, and its structure may differ.", "known_errors": "An initial-state shift can have the wrong sign beside a defect: in our first 450 or so defects, r²SCAN's hole added 0.4 to 1.0 eV at a hydroxyl, and took 0.3 to 1.0 eV from a metal with trapped electrons, 0.2 ± 0.1 from a hydride's metal and 0.1 ± 0.2 from an O beside a vacancy. Beside a charged defect that was alone, with no free carriers, the shifts would be roughly 0.2 eV higher for each positive charge and lower for each negative one, which can be 100% of them, and that isn't added. The few drawn atoms leave the zero of the shifts with a hole unsure by about 0.04 eV, or 8% of a shift of 0.5 eV. In five defects' cells, a cutoff of 600 eV or four k-points moved r²SCAN's shifts by at most 0.01 eV, or 2% of their mean size. Between gases, such shifts were within about 5% of those of PySCF with all electrons, though each metal had only two or three gases. No larger cell was tried, and no second code has repeated a film.", "lab_check": "Against hydroxyls' measured O 1s shifts in eight crystalline hydroxides and oxyhydroxides, r²SCAN's were 14% (0.16 eV) off on average, mostly too small, which passes our bar of 25%. LAK's and HSE06's were 12% off. In amorphous InGaZnO₄, ZnGa₂O₄ and ZnAl₂O₄, seven separations of O 1s from a metal's line, less the same in that metal's own oxide, were 92% (0.23 eV) off in r²SCAN, which misses that bar, though the sources themselves scatter by 0.1 to 0.3 eV. The shifts of metal–metal bonds in GaSe and InSe had the right sign and were 33% too small, but are too few for a test. No shift at a vacancy or a hydride was checked.", "series": "XPS shifts: added H atoms in amorphous In–Ga–Zn oxide (In:Ga:Zn = 1:1:4)", "cell": {"name": "cell 6, site 118", "atoms_with_no_defect": "In12 Ga12 Zn48 O84", "side_Å": 12.51, "film's_density_g/cm³": 5.7}, "charge": "−1", "hydrogen_is": "H on metal", "atoms_within_4_Å_of_the_defect_or_described_below,_by_their_numbers_in_this_cell,_xyz_in_Å": "H 156: 0.00 0.00 0.00; Zn 46: 0.62 1.29 -0.80; Zn 28: -1.54 -0.63 -0.12; O 152: -1.41 -1.08 1.94; O 145: -1.24 -0.85 -2.33; O 115: 1.74 -1.79 -1.34; O 89: 2.27 1.83 0.13; Ga 14: 0.11 -2.07 -2.18; O 118: 1.07 0.91 -2.71; O 81: -0.53 2.87 -1.00; O 153: 1.14 0.65 2.82; O 85: -3.06 0.57 -0.22; Ga 16: 0.06 -0.81 3.02; O 101: -1.35 2.62 1.96; O 125: -2.73 -2.30 -0.06; Zn 53: -0.74 0.81 -3.43; In 0: 3.13 0.98 2.12; Ga 23: -0.83 3.79 0.56; O 146: 0.82 -2.49 3.02; In 9: -3.29 1.83 1.35", "about_this_form": ["This form came from a search for H on metal, which usually isn't the lowest at this charge: in r²SCAN a hydroxyl beside a metal–metal bond is often lower."], "atoms": [{"line": "O 1s of atom 118", "is": "the most changed O within 4 Å", "neighbours_(and_how_many_O_each_metal_has)": "Zn at 1.96 Å (4 O), Zn at 1.99 Å (3 O), In at 2.11 Å (5 O), In at 2.46 Å (6 O)", "from_the_defect_Å": 3.05, "in_the_perfect_film": "Zn at 1.97 Å (4 O), Zn at 1.97 Å (5 O), In at 2.08 Å (5 O), In at 2.48 Å (6 O)", "moved_from_there_Å": 0.25, "initial-state_shift_in_r²SCAN_eV": -0.07, "of_which_the_change_from_the_perfect_film_eV": 0.27, "shift_with_the_hole_eV": {"r²SCAN": -0.27, "LAK": -0.28, "HSE06": -0.29}}, {"line": "Zn 2p of atom 46", "is": "the nearest metal to an H on metal", "neighbours": "O at 1.96, 1.98 and 1.99 Å; H at 1.64 Å; nearest metal Zn at 2.97 Å", "from_the_defect_Å": 1.64, "in_the_perfect_film": "O at 1.97, 1.98, 1.99 and 2.09 Å; nearest metal Zn at 2.89 Å", "moved_from_there_Å": 0.24, "initial-state_shift_in_r²SCAN_eV": 0.22, "of_which_the_change_from_the_perfect_film_eV": 0.25, "shift_with_the_hole_eV": {"r²SCAN": -0.08, "LAK": -0.11, "HSE06": -0.08}}], "other_atoms_within_4_Å": {"columns": "the atom (and its neighbours), its distance from the defect in Å, its initial-state shift in r²SCAN, and the change in that from the perfect film, in eV", "rows": ["Zn 28 (4 O and 1 H, was 4 O) 1.67 0.28 0.75", "O 152 (GaZn3, was GaZn2) 2.63 -0.22 0.26", "O 145 (InGaZn2, was GaZn3) 2.77 -0.25 -0.18", "O 115 (InGaZn) 2.84 -0.15 0.20", "O 89 (In2Zn2) 2.92 0.11 -0.01", "Ga 14 (4 O) 3.01 -0.04 0.01", "O 81 (GaZn2) 3.09 -0.19 0.04", "O 153 (InGaZn) 3.11 0.26 -0.08", "O 85 (InGaZn) 3.12 0.05 0.27", "Ga 16 (4 O) 3.13 0.19 0.14", "O 101 (InGaZn2) 3.53 0.53 0.06", "O 125 (GaZn3) 3.57 0.35 0.03", "Zn 53 (4 O, was 5 O) 3.60 0.34 0.16", "In 0 (6 O) 3.90 0.40 0.05", "Ga 23 (4 O) 3.92 -0.29 0.06", "O 146 (Ga2Zn) 4.00 0.36 -0.05", "In 9 (4 O) 4.00 0.14 0.09"]}, "initial-state_shifts_in_r²SCAN_of_the_cell's_84_O": {"mean_change_from_the_perfect_film_of_the_11_within_4_Å_eV": 0.07, "greatest_eV": {"here": 0.53, "at_the_same_sites_in_the_perfect_film": 0.64}, "number_over_+0.8_eV": {"here": 0, "at_the_same_sites_in_the_perfect_film": 0}}, "rough_addition_to_the_shifts_beside_the_defect_if_it_were_alone,_with_no_background_or_free_carriers,_as_a_point_charge_in_the_film's_calculated_static_permittivity_eV": -0.22, "mean_seconds_for_one_hole_on_16_vCPUs,_with_the_last_two_starting_from_r²SCAN's_orbitals": {"the start in PBEsol": 284, "r²SCAN": 446, "LAK": 485, "HSE06": 3172}, "run_times": ["r²SCAN ground state, with core levels and field gradients, in VASP, 2 runs (156 to 157 atoms): 728 to 777 s each on 16 vCPUs (Intel Xeon).", "single points with a core hole in r²SCAN, then LAK, then HSE06, in VASP, 2 runs (157 atoms): 4,214 to 4,563 s each on 16 vCPUs (AMD EPYC).", "LAK ground state, with core levels and field gradients, in VASP (157 atoms): 670 s on 16 vCPUs (AMD EPYC).", "HSE06 ground state, with core levels and field gradients, in VASP (157 atoms): 2,249 s on 16 vCPUs (Intel Xeon)."]}